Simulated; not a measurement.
{"title": "Co-reactant's ligand exchange, on amorphous Ta₂O₅ with 4.7 OH per nm²: first TaCl₅ binds at O–H and loses Cl as HCl; and in this step H₂O replaces the grafted group's Cl with OH, releasing HCl", "sort": "co-reactant's ligand exchange", "process": "Steps of this sort occur in a co-reactant's half-cycle of atomic layer deposition. These molecules and this surface are one of many combinations that were calculated for comparison, and need not be a working process.", "equation": "O–TaCl₄* + H₂O → O–TaCl₃(OH)* + HCl", "notation": "A star marks what is bound to the surface. The atoms before a grafted atom count the surface's hydrogens that its ligands have taken, and it may be bonded to more.", "surface": "amorphous Ta₂O₅ with 4.7 OH per nm², carrying the product of O–H* + TaCl₅ → O–TaCl₄* + HCl. As first prepared, its Ta atom was bonded to one O of the face's own. Beyond those equations, a proton has moved between the face's own groups, making an OH₂ bonded to one Ta", "molecules": ["TaCl₅, tantalum pentachloride", "H₂O, water", "HCl, hydrogen chloride"], "series": [{"series": "on several surfaces: first TaCl₅ binds at X–H and loses Cl as HCl; and in this step H₂O replaces the grafted group's Cl with OH, releasing HCl", "what_changes": "the surface", "here": "amorphous Ta₂O₅ with 4.7 OH per nm²"}, {"series": "on amorphous Ta₂O₅ with 4.7 OH per nm²: first TaL₅ binds at O–H and loses L as HL; and in this step H₂O replaces the grafted group's L with OH, releasing HL", "what_changes": "the ligand L", "here": "Cl"}], "method": {"slab": "The slab was cut from a glass that the learned potential PET-MAD-S 1.6 quenched from the melt, and that r²SCAN+rVV10 relaxed to zero stress. Its lower part is held, and carries three split water molecules. That potential placed the water, and annealed the slab, and r²SCAN+rVV10 then chose among several forms. This is one patch of 1.3 nm² of one glass, whose sites differ from each other and from other patches'. For this record DFT relaxed all but the 49 held atoms of the slab's 106 (Ta₂₅H₁₁O₆₆Cl₄), in a periodic cell of 11.13 by 11.42 Å at 92° (1.27 nm²) that is 27.5 Å high. Any DFT that went into making the slab beforehand, as for its lattice constants, was done in our DFT code, another plane-wave PAW code.", "dft": "Plane-wave PAW DFT in VASP 6.6.1, with a cutoff of 500 eV, the Γ point alone, Gaussian smearing of 0.01 eV and a dipole correction. Each gas is one molecule in a box, at the same cutoff. The PAW datasets are VASP's Cl_h, H_GW, O_GW_new and Ta_sv_GW, whose projectors are applied in real space on slabs. Structures were converged on r²SCAN+rVV10's own forces, to 0.03 eV/Å unless a doubt says otherwise, by our optimiser, in which a learned potential only chooses the next point. Each energy is then a single point from a fresh start, with its total moment held at a whole number. Where a closed shell on a slab had orbitals that polarise easily, or a narrow gap, a start with opposed moments was tried too, and a triplet if that won, if the gap was narrow or, in r²SCAN+rVV10, if one atom had filled and empty levels close together. A molecule with a small gap was tried at other total moments. Other methods began from r²SCAN+rVV10's moments, and on a slab kept an open shell's total. The lowest state is given, and that search can miss a lower one. The values in HSE06-D3(BJ), rev-vdW-DF2 and RPBE are such single points on r²SCAN+rVV10's structures, and not those methods' own minima or saddles. RPBE has no dispersion term, so can put a state that dispersion binds, as it does a large adsorbed molecule, far too high. Short launches in RPBE start each run, seed its spins, and print the charges of r²SCAN+rVV10's orbitals, which they then hold still. Their energies and forces, of which VASP can warn, aren't used.", "search": "Paths were searched with the potential PET-MAD (PET-MAD-S 1.6, learned from r²SCAN without spin), with D3(BJ) added. From 10 choices of reacting atoms it relaxed 235 poses with the bonds half made, tried to climb from 33 of them to saddles, and drove the bonds from 20 other starts, and found 31 paths, repeats included. The choices were of these sorts: at the grafted Ta, with the molecule's hydrogen going straight to the Cl; at the grafted Ta, with the molecule's proton passed on by an OH₂ bonded to one Ta; at the grafted Ta, with the molecule's proton passed on by an OH bonded to one Ta; at the grafted Ta, with the molecule's proton passed on by an OH bonded to two Ta. A second learned potential made 163 further searches for saddles and relaxed 200 poses of the adsorbed gas. 8 of the lowest paths were then tried in DFT. The record gives one that runs downhill from the gas if there is one, and otherwise the lowest, preferring those without side reactions. Each saddle has a negative curvature in DFT, and was followed down on both sides. A lower path, or another reaction altogether, may exist. Any barrier between the gas and the path's start wasn't searched for in DFT.", "zero_point_terms": "They are harmonic, from the vibrations of 9 atoms at and around the reacting bonds, with all the others held. Each is for r²SCAN+rVV10's own states, and needn't suit a method whose value is between others. DFT's are from central differences of 0.03 Å, which soften the turning of an X–H, so that a free H₂'s or HF's reads up to about 200i cm⁻¹. "}, "known_errors": ["This sort of step missed our check against measurements. Against 4 measured apparent activation energies, of silanes with silica's OH and of water with Al–CH₃, with zero-point terms added, r²SCAN+rVV10 was off by 0.27 eV on average (31% of their mean size), and too low in 2. On the same structures the error was 0.26 eV (30%) in HSE06-D3(BJ), 0.28 eV (33%) in rev-vdW-DF2, 0.48 eV (56%) in RPBE. Of 5 differences over 0.3 eV between those cases, r²SCAN+rVV10 had the right sign in 3, and was off by 0.45 eV (55%) on average. One reference was measured in supercritical CO₂, and one is our slope through two measured rates. No barrier of a metal precursor, or on a nitride, was checked. As a rough test of energies, one molecule's ligand exchanges in r²SCAN+rVV10 released this share of a whole cycle's measured heat, which includes the film's condensation: 72% for Al₂O₃. These checks, and any counts of repeated searches, are from calculations in our DFT code, another code. On our DFT code's structures for 81 cases, VASP's barriers and energies differed from that code's by a mean 0.016 eV in r²SCAN+rVV10 (1.4% of their mean size), by 0.009 eV or less in HSE06-D3(BJ) and RPBE (under 1%), and by 0.031 eV in rev-vdW-DF2 (3%). In the 38 quickest of 64 cases that were repeated whole, r²SCAN+rVV10's values differed by a median 0.013 eV (1%). But three of those searches ended with another path or site, and had values up to fourfold, or 1.5 eV, apart.", "In 97 random steps of this kind, searched with one potential, a second search with twice the tries found a path more than 0.1 eV lower, or one with no barrier, in 16, where barriers averaged 0.9 eV. Three slower ones hadn't ended, and neither search can find a mechanism that wasn't among its routes.", "In our DFT code, a finer k-mesh moved barriers and reaction energies by under 0.01 eV on average (under 1%), and by 0.17 eV at most.", "Energies are electronic ones, extrapolated to no smearing, with no zero-point, thermal or entropy terms and no spin–orbit coupling. They hold for this slab and coverage, and the slab's size wasn't varied for this case."], "doubts": ["Some of these results are doubtful; see the notes after them."], "reacting_bonds": {"site_and_mechanism": "at the grafted Ta, with the molecule's hydrogen going straight to the Cl", "bonds_to_form": ["H108–Cl103", "Ta102–O107"], "bonds_to_break": ["O107–H108"], "bonds_free_to_break_or_stay": ["Ta102–Cl103"]}, "outcome": "Two saddles were found on the path. The path's largest rise is from the adsorbed complex to the products apart.", "values": [{"quantity": "barrier", "definition": "The energy of saddle 1 less that of the adsorbed complex. It's the path's largest rise from a minimum to a later saddle. The path itself starts 0.20 eV above the latter, and no barrier between those two was calculated.", "eV": {"r²SCAN+rVV10": 0.95, "HSE06-D3(BJ)": 0.96, "rev-vdW-DF2": 0.88, "RPBE": 0.59}, "agreement": "The slab's 3 methods with dispersion span 0.08 eV, or 8% of r²SCAN+rVV10's value.", "zero_point_term_to_add_eV": {"r²SCAN+rVV10": -0.05}}, {"quantity": "saddle's energy from the gas", "definition": "The energy of saddle 1 less that of the reactants apart. It's negative where the saddle lies below the gas's level.", "eV": {"r²SCAN+rVV10": -0.04, "HSE06-D3(BJ)": 0.07, "rev-vdW-DF2": 0.02, "RPBE": 0.2}, "agreement": "The slab's 3 methods with dispersion disagree on the sign, and span 0.11 eV. RPBE, without dispersion, has the opposite sign to r²SCAN+rVV10.", "zero_point_term_to_add_eV": {"r²SCAN+rVV10": 0.06}}, {"quantity": "reverse barrier", "definition": "The energy of saddle 1 less that of the path's end. It's the largest such rise on the way back from the path's end.", "eV": {"r²SCAN+rVV10": 0.13, "HSE06-D3(BJ)": 0.18, "rev-vdW-DF2": 0.15, "RPBE": 0.19}, "agreement": "The slab's 3 methods with dispersion span 0.05 eV, or 38% of r²SCAN+rVV10's value.", "zero_point_term_to_add_eV": {"r²SCAN+rVV10": 0.08}}, {"quantity": "largest rise", "definition": "Each method's own largest rise from one state to a later one, between the reactants and the products, among the states that it calculated. In r²SCAN+rVV10 it's from the adsorbed complex to the products apart.", "eV": {"r²SCAN+rVV10": 1.29, "HSE06-D3(BJ)": 1.22, "rev-vdW-DF2": 1.19, "RPBE": 0.68}, "agreement": "The slab's 3 methods with dispersion span 0.10 eV, or 8% of r²SCAN+rVV10's value.", "zero_point_term_to_add_eV": {"r²SCAN+rVV10": -0.19}}, {"quantity": "adsorption energy", "definition": "The energy of the adsorbed complex less that of the reactants apart. It's negative where the gas binds, before it reacts. Only places near the reacting sites were searched.", "eV": {"r²SCAN+rVV10": -0.99, "HSE06-D3(BJ)": -0.89, "rev-vdW-DF2": -0.86, "RPBE": -0.39}, "agreement": "The slab's 3 methods with dispersion agree on the sign, and span 0.13 eV, or 13% of r²SCAN+rVV10's value. RPBE, without dispersion, has the same sign as r²SCAN+rVV10.", "zero_point_term_to_add_eV": {"r²SCAN+rVV10": 0.11}}, {"quantity": "reaction energy", "definition": "The energy of the products apart less that of the reactants apart. It's negative where the step releases energy. The surface after was relaxed from this path's end, and may not be in its lowest form.", "eV": {"r²SCAN+rVV10": 0.3, "HSE06-D3(BJ)": 0.33, "rev-vdW-DF2": 0.33, "RPBE": 0.29}, "agreement": "The slab's 3 methods with dispersion agree on the sign, and span 0.03 eV, or 10% of r²SCAN+rVV10's value. RPBE, without dispersion, has the same sign as r²SCAN+rVV10.", "zero_point_term_to_add_eV": {"r²SCAN+rVV10": -0.08}}, {"quantity": "reaction energy to the lowest product found", "definition": "The same equation's energy, to the lowest product of a separate search over sites and conformers, which a learned potential proposed and DFT relaxed. No path to that product was calculated. This case's series take this value. Its route or site, before it relaxed: at the grafted Ta, with the molecule's proton passed on by an OH₂ bonded to one Ta. In it O97 is bonded to H98, H108 and Ta76; Ta102 is bonded to O100, O107, Cl104, Cl106 and Cl105; O107 is bonded to H109 and Ta102; H108 is bonded to O97.", "eV": {"r²SCAN+rVV10": -0.03, "HSE06-D3(BJ)": 0.08, "rev-vdW-DF2": 0.0, "RPBE": 0.11}, "agreement": "The slab's 3 methods with dispersion lie on both sides of zero, and span 0.11 eV."}, {"quantity": "reaction energy before anything leaves", "definition": "The energy of the path's end less that of the reactants apart.", "eV": {"r²SCAN+rVV10": -0.17, "HSE06-D3(BJ)": -0.11, "rev-vdW-DF2": -0.13, "RPBE": 0.01}, "agreement": "The slab's 3 methods with dispersion agree on the sign, and span 0.06 eV, or 35% of r²SCAN+rVV10's value.", "zero_point_term_to_add_eV": {"r²SCAN+rVV10": -0.02}}, {"quantity": "desorption energy of what leaves", "definition": "The energy of the products apart less that of the path's end. It includes the surface's relaxation afterwards, and no barrier to it was searched for.", "eV": {"r²SCAN+rVV10": 0.46, "HSE06-D3(BJ)": 0.44, "rev-vdW-DF2": 0.46, "RPBE": 0.28}, "agreement": "The slab's 3 methods with dispersion agree on the sign, and span 0.02 eV, or 4% of r²SCAN+rVV10's value. RPBE, without dispersion, has the same sign as r²SCAN+rVV10.", "zero_point_term_to_add_eV": {"r²SCAN+rVV10": -0.06}}], "rate_constants": {"about": "log₁₀ of rates in s⁻¹ over one saddle at one site, by harmonic transition-state theory. Each takes its method's energies, and r²SCAN+rVV10's quantum vibrations of the atoms that the zero-point terms cover, with those under 50 cm⁻¹ raised to that. The spread is that of the methods with dispersion. It isn't the whole error, since tunnelling, other paths, anharmonic motion and the other atoms' entropy are left out. None is given where a barrier is too low for the theory, or from a molecule that the method binds by under 3kT. They haven't been checked against measurements, and aren't rates of growth or etching.", "tables": [{"of": "From the gas over saddle 1. It's for a free site and an ideal gas at 1 Torr, and holds while adsorbed molecules mostly desorb again. None is given where they would mostly fill the site. The products lie above this saddle, so the whole step can be far slower.", "rates": [{"celsius": 200, "log10_per_second": {"r²SCAN+rVV10": 1.9, "HSE06-D3(BJ)": 0.8, "rev-vdW-DF2": 1.3, "RPBE": -0.6}, "spread_in_decades": 1.1}, {"celsius": 300, "log10_per_second": {"r²SCAN+rVV10": 1.9, "HSE06-D3(BJ)": 1.0, "rev-vdW-DF2": 1.4, "RPBE": -0.2}, "spread_in_decades": 0.9}, {"celsius": 400, "log10_per_second": {"r²SCAN+rVV10": 1.9, "HSE06-D3(BJ)": 1.1, "rev-vdW-DF2": 1.5, "RPBE": 0.1}, "spread_in_decades": 0.8}]}, {"of": "From the adsorbed complex over saddle 1. The molecule can desorb instead, so this doesn't rank gases by how readily they react. The products lie above this saddle, so the whole step can be far slower.", "rates": [{"celsius": 100, "log10_per_second": {"r²SCAN+rVV10": 0.0, "HSE06-D3(BJ)": -0.1, "rev-vdW-DF2": 1.1, "RPBE": 5.0}, "spread_in_decades": 1.2}, {"celsius": 200, "log10_per_second": {"r²SCAN+rVV10": 2.5, "HSE06-D3(BJ)": 2.5, "rev-vdW-DF2": 3.4, "RPBE": 6.4}, "spread_in_decades": 0.9}, {"celsius": 300, "log10_per_second": {"r²SCAN+rVV10": 4.2, "HSE06-D3(BJ)": 4.1, "rev-vdW-DF2": 4.9, "RPBE": 7.4}, "spread_in_decades": 0.8}, {"celsius": 400, "log10_per_second": {"r²SCAN+rVV10": 5.3, "HSE06-D3(BJ)": 5.3, "rev-vdW-DF2": 5.9, "RPBE": 8.1}, "spread_in_decades": 0.6}]}, {"of": "Backwards from the path's end over saddle 1. The molecule can desorb instead, so this doesn't rank gases by how readily they react.", "rates": [{"celsius": 100, "log10_per_second": {"r²SCAN+rVV10": 9.1, "HSE06-D3(BJ)": 8.4, "rev-vdW-DF2": 8.8, "RPBE": 8.2}, "spread_in_decades": 0.7}, {"celsius": 200, "log10_per_second": {"r²SCAN+rVV10": 9.6, "HSE06-D3(BJ)": 9.1, "rev-vdW-DF2": 9.4, "RPBE": 9.0}, "spread_in_decades": 0.5}, {"celsius": 300, "log10_per_second": {"r²SCAN+rVV10": 10.0, "HSE06-D3(BJ)": 9.5, "rev-vdW-DF2": 9.8, "RPBE": 9.4}, "spread_in_decades": 0.5}, {"celsius": 400, "log10_per_second": {"r²SCAN+rVV10": 10.2, "HSE06-D3(BJ)": 9.8, "rev-vdW-DF2": 10.0, "RPBE": 9.7}, "spread_in_decades": 0.4}]}]}, "notes": ["The search met a form of the surface 0.03 eV below the one that it began from, and energies count from the lower. A state that doesn't share that form may be too high by about as much.", "HSE06-D3(BJ)'s exact exchange is on VASP's coarser grid (PRECFOCK = Fast). "], "states": {"about": "All of these are r²SCAN+rVV10's, unless a key names another method. An atom's number is its place in the cell, and a bonded neighbour is any atom within about 1.3 times the sum of the covalent radii, which at a saddle can be a mere contact. Energies count from the surface before the step, with any arriving gas far away. An imaginary wavenumber is from DFT's curvature along a direction that the optimiser's model gave, so its size is roughly a lower limit. Stiff vibrations are the harmonic ones above 1300 cm⁻¹, of the atoms around the reacting bonds alone. A slab's gap and edges are those of the whole thin slab at its k-points, surface states and underside included, so they aren't the material's own. Where a molecule has no bound empty level, its LUMO is a state of its box. The dipole is the whole cell's, and is positive where its positive end is on top. Bader's charges are from VASP's smooth valence density, in basins that critic2 found, and in tests lay up to 0.23 e from those of our DFT code (about 6% of Si's, and 10% of H's). ", "in_order": [{"state": "the surface before the step", "is": "a minimum", "lengths_Å": {"Ta102–Cl103": 2.39}, "bonded_neighbours_Å": {"Ta102": "O100 1.77, Cl104 2.30, Cl106 2.34, Cl105 2.35, Cl103 2.39", "Cl103": "Ta102 2.39"}, "bader_charges_e": {"Ta102": 2.6, "Cl103": -0.6}, "gap_eV": {"r²SCAN+rVV10": 3.43, "HSE06-D3(BJ)": 4.5}, "band_edges_from_the_vacuum_eV": {"r²SCAN+rVV10": {"highest_filled": -7.7, "lowest_empty": -4.27}, "HSE06-D3(BJ)": {"highest_filled": -8.49, "lowest_empty": -3.99}}, "dipole_e_Å": -0.34}, {"state": "the arriving gas", "is": "a molecule of H₂O", "lengths_Å": {"O107–H108": 0.96}, "stiff_vibrations_per_cm": [1629, 3778, 3882], "bonded_neighbours_Å": {"O107": "H108 0.96, H109 0.96", "H108": "O107 0.96"}, "bader_charges_e": {"O107": -1.25, "H108": 0.62}, "homo_lumo_gap_eV": {"r²SCAN+rVV10": 7.19, "HSE06-D3(BJ)": 7.95}}, {"state": "the adsorbed complex", "is": "a minimum off the path, the lowest that was found with the gas whole, which may lie at another site", "energy_eV": -0.99, "lengths_Å": {"O107–H108": 0.97, "O107–Ta60": 2.3, "H109–Ta60": 2.82}, "stiff_vibrations_per_cm": [1589, 3718, 3825], "bonded_neighbours_Å": {"Ta60": "O50 1.88, O69 1.94, O70 1.97, O53 1.98, O78 1.99, O107 2.30", "O107": "H108 0.97, H109 0.97, Ta60 2.30", "H108": "O107 0.97", "H109": "O107 0.97"}, "bader_charges_e": {"Ta60": 2.97, "O107": -1.3, "H108": 0.68, "H109": 0.69, "sum over the atoms from the gas": 0.07}, "gap_eV": {"r²SCAN+rVV10": 3.36, "HSE06-D3(BJ)": 4.42}, "dipole_e_Å": -0.24, "other_bonds_since_the_reactants": "Ta60–O107 formed"}, {"state": "the path's start", "is": "a minimum", "energy_eV": -0.79, "lengths_Å": {"H108–Cl103": 3.06, "Ta102–O107": 2.35, "O107–H108": 0.97, "Ta102–Cl103": 2.43}}, {"state": "saddle 1", "is": "a saddle", "energy_eV": -0.04, "lengths_Å": {"H108–Cl103": 1.77, "Ta102–O107": 2.15, "O107–H108": 1.07, "Ta102–Cl103": 3.51}, "angles_deg": {"O107–H108–Cl103": 159, "Ta102–Cl103–H108": 45, "H108–O107–Ta102": 101, "Cl103–Ta102–O107": 53}, "stiff_vibrations_per_cm": [1563, 2121, 3711], "bonded_neighbours_Å": {"Ta102": "O100 1.76, O107 2.15, Cl106 2.27, Cl104 2.30, Cl105 2.38", "Cl103": "none", "O107": "H109 0.97, H108 1.07, Ta102 2.15", "H108": "O107 1.07"}, "bader_charges_e": {"Ta102": 2.64, "Cl103": -0.72, "O107": -1.3, "H108": 0.63}, "gap_eV": {"r²SCAN+rVV10": 3.04, "HSE06-D3(BJ)": 3.94}, "dipole_e_Å": 0.17}, {"state": "intermediate 1", "is": "a minimum", "energy_eV": -0.19, "lengths_Å": {"H108–Cl103": 1.69, "Ta102–O107": 2.11, "O107–H108": 1.1, "Ta102–Cl103": 4.14}}, {"state": "saddle 2", "is": "a saddle", "energy_eV": -0.14, "lengths_Å": {"H108–Cl103": 1.38, "Ta102–O107": 1.99, "O107–H108": 1.48, "Ta102–Cl103": 4.04}, "angles_deg": {"O107–H108–Cl103": 174, "Ta102–Cl103–H108": 30, "H108–O107–Ta102": 114, "Cl103–Ta102–O107": 41}, "stiff_vibrations_per_cm": [1669, 3778], "bonded_neighbours_Å": {"Ta102": "O100 1.77, O107 1.99, Cl104 2.30, Cl106 2.32, Cl105 2.38", "Cl103": "H108 1.38", "O107": "H109 0.96, Ta102 1.99", "H108": "Cl103 1.38"}, "bader_charges_e": {"Ta102": 2.67, "Cl103": -0.52, "O107": -1.23, "H108": 0.47}, "gap_eV": {"r²SCAN+rVV10": 3.66, "HSE06-D3(BJ)": 4.75}, "dipole_e_Å": -0.06}, {"state": "the path's end", "is": "a minimum", "energy_eV": -0.17, "lengths_Å": {"H108–Cl103": 1.36, "Ta102–O107": 1.98, "O107–H108": 1.56, "Ta102–Cl103": 4.04}, "stiff_vibrations_per_cm": [1955, 3777], "bonded_neighbours_Å": {"Ta102": "O100 1.77, O107 1.98, Cl104 2.31, Cl106 2.32, Cl105 2.39", "Cl103": "H108 1.36", "O107": "H109 0.96, Ta102 1.98", "H108": "Cl103 1.36"}, "bader_charges_e": {"Ta102": 2.68, "Cl103": -0.49, "O107": -1.23, "H108": 0.44}, "gap_eV": {"r²SCAN+rVV10": 3.69, "HSE06-D3(BJ)": 4.77}, "dipole_e_Å": -0.1}, {"state": "the surface after the step", "is": "a minimum", "lengths_Å": {"Ta102–O107": 1.9}, "stiff_vibrations_per_cm": [3821], "bonded_neighbours_Å": {"Ta102": "O100 1.80, O107 1.90, Cl106 2.32, Cl105 2.37, Cl104 2.38", "O107": "H109 0.96, Ta102 1.90"}, "bader_charges_e": {"Ta102": 2.71, "O107": -1.21}, "gap_eV": {"r²SCAN+rVV10": 3.7, "HSE06-D3(BJ)": 4.79}, "band_edges_from_the_vacuum_eV": {"r²SCAN+rVV10": {"highest_filled": -7.17, "lowest_empty": -3.47}, "HSE06-D3(BJ)": {"highest_filled": -7.97, "lowest_empty": -3.18}}, "dipole_e_Å": 0.04}, {"state": "the leaving gas", "is": "a molecule of HCl", "lengths_Å": {"H108–Cl103": 1.28}, "stiff_vibrations_per_cm": [2968], "bonded_neighbours_Å": {"Cl103": "H108 1.28", "H108": "Cl103 1.28"}, "bader_charges_e": {"Cl103": -0.28, "H108": 0.28}, "homo_lumo_gap_eV": {"r²SCAN+rVV10": 7.8, "HSE06-D3(BJ)": 8.31}}]}, "structures": {"about": "Positions in Å of the reacting groups and the atoms that hold them, with the vacuum along +z. The slab is periodic in its plane, so two bonded atoms may be printed a cell apart. The minima and saddles are r²SCAN+rVV10's.", "the path's start": "O100 3.64 8.01 17.07; Ta102 4.17 7.45 18.68; Cl103 4.58 5.17 17.96; Cl104 2.15 6.72 19.60; Cl105 6.50 7.77 18.51; Cl106 4.00 9.49 19.83; O107 4.92 6.55 20.71; H108 4.42 5.76 20.96; H109 5.85 6.30 20.64", "saddle 1": "O100 3.45 8.12 17.06; Ta102 3.02 7.91 18.75; Cl103 4.60 4.91 17.86; Cl104 1.21 6.51 18.54; Cl105 5.03 8.79 19.67; Cl106 1.83 9.76 19.31; O107 3.64 6.33 20.06; H108 3.96 5.59 19.36; H109 4.45 6.58 20.54", "saddle 2": "O100 3.40 8.14 17.02; Ta102 2.55 8.18 18.57; Cl103 4.65 4.78 18.00; Cl104 0.96 6.52 18.36; Cl105 3.81 9.69 19.90; Cl106 0.97 9.86 18.31; O107 3.55 6.84 19.65; H108 4.11 5.72 18.85; H109 4.23 7.16 20.25", "the path's end": "O100 3.40 8.16 17.03; Ta102 2.58 8.06 18.60; Cl103 4.76 4.70 18.05; Cl104 1.22 6.22 18.30; Cl105 3.78 9.72 19.83; Cl106 0.78 9.51 18.54; O107 3.67 6.83 19.70; H108 4.25 5.64 18.89; H109 4.35 7.23 20.26"}, "notes_on_the_results": {"doubts": ["In the adsorbed complex, from which the barrier counts, the gas is bonded to Ta60 and not to the reacting site. It binds there by 0.99 eV in r²SCAN+rVV10, so much of that value may be its release, and not the reaction's own barrier."]}, "run_times": ["search for the lowest product with the learned potential PET-MAD and D3(BJ), 2 runs (108 to 109 atoms): 411 to 552 s each on 16 vCPUs (AMD EPYC, Intel Xeon).", "first guesses at the step's saddles with the learned potential PET-MAD and D3(BJ), 2 runs (108 to 109 atoms): 338 to 530 s each on 16 vCPUs (AMD EPYC, Intel Xeon).", "relaxations with a learned potential, and not DFT, 3 runs (106 to 109 atoms): 20 to 47 s each on one shared H100.", "checks of the proposed structures with the learned potential PET-MAD and D3(BJ), 3 runs (108 to 109 atoms): 45 to 237 s each on 8 vCPUs (AMD EPYC, Intel Xeon).", "r²SCAN+rVV10 relaxation in VASP, with the learned potential PET-MAD choosing the steps, 17 runs (102 to 109 atoms): 311 to 1,109 s each on 32 vCPUs (AMD EPYC, Intel Xeon).", "r²SCAN+rVV10 single point in VASP, after a rough start in RPBE, 22 runs (102 to 109 atoms): 292 to 1,483 s each on 32 vCPUs (AMD EPYC, Intel Xeon).", "r²SCAN+rVV10 relaxation of a molecule in VASP, with the learned potential PET-MAD choosing the steps, 3 runs (2 to 6 atoms): 45 to 480 s each on 8 vCPUs (AMD EPYC, Intel Xeon).", "r²SCAN+rVV10 single point of a molecule in VASP, after a rough start in RPBE, 3 runs (2 to 6 atoms): 75 to 684 s each on 8 vCPUs (AMD EPYC, Intel Xeon).", "search for the step's paths with the learned potential PET-MAD and D3(BJ) (109 atoms): 5,390 s on 16 vCPUs (AMD EPYC).", "searches for saddles and their ends with a learned potential, and not DFT, 3 runs (109 atoms): 12 to 491 s each on one shared H100.", "turning groups about their bonds, with no energies: 2 s on 4 vCPUs (AMD EPYC).", "r²SCAN+rVV10 search for saddles and their ends in VASP, with the learned potential PET-MAD choosing the steps (109 atoms): 26,731 s on 32 vCPUs (Intel Xeon).", "rev-vdW-DF2 single point in VASP, after a rough start in RPBE, 7 runs (106 to 109 atoms): 367 to 920 s each on 16 vCPUs (AMD EPYC, Intel Xeon).", "RPBE single point in VASP, after a rough start in RPBE, 7 runs (106 to 109 atoms): 255 to 611 s each on 16 vCPUs (AMD EPYC, Intel Xeon).", "HSE06-D3(BJ) single point in VASP, after a rough start in RPBE, 7 runs (106 to 109 atoms): 800 to 1,450 s each on 32 vCPUs (AMD EPYC, Intel Xeon).", "rev-vdW-DF2 single point of a molecule in VASP, after a rough start in RPBE, 2 runs (2 to 3 atoms): 31 to 38 s each on 8 vCPUs (AMD EPYC).", "RPBE single point of a molecule in VASP, after a rough start in RPBE, 2 runs (2 to 3 atoms): 17 to 20 s each on 8 vCPUs (AMD EPYC).", "HSE06-D3(BJ) single point of a molecule in VASP, after a rough start in RPBE, 2 runs (2 to 3 atoms): 25 to 27 s each on 8 vCPUs (AMD EPYC).", "r²SCAN+rVV10 force constants by finite differences in VASP, 6 runs (106 to 109 atoms): 3,964 to 8,853 s each on 32 vCPUs (AMD EPYC, Intel Xeon).", "r²SCAN+rVV10 force constants by finite differences in VASP, 2 runs (2 to 3 atoms): 325 to 363 s each on 8 vCPUs (AMD EPYC)."]}